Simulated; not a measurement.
{"formula": "BaLa2IrO6(O2)", "space_group": "P2/m", "property": "orbital make-up of the electronic states", "method": {"name": "r²SCAN, with Löwdin's projections of the states", "program": "our DFT code", "known_error": "In our tests on 61 crystals, our DFT code and VASP agreed within 0.05 eV on a centre and 1 point on a share nine times in ten, but another choice of orbitals often changes a share by 10 to 60% of itself, and typically moves a centre by 0.1 eV, or by 0.3 for an early metal's d and 0.7 for a metal's p."}, "notes": ["Our DFT code projects the states on free atoms' orbitals, made orthogonal by Löwdin's method, and our own script averages over energy, so counts and shares are approximate.", "A shell's centre is the mean energy of the middle 80% of its filled states, over all its element's atoms, and its marks are the means around their 10% and 90% points. Its count includes its share of the bonds, so a formally empty shell has one too.", "What a shell has below the lowest energy that is counted, as in the 2s bands of N, O and F, is left out, so its count can be short.", "Energies are from the valence-band top, and states are counted down to −12 eV, or −17 for Ba 5p. A shell may have gaps between its marks, so its centre is a mean and needn't be a level. Weight in a distant band can pull a mark far out, and the centre too.", "The shares of the highest filled and the lowest empty state are means over any states that are degenerate with them. Those within 0.3 eV can differ, since a flatter band nearby can outweigh that state.", "The rest of the states lies in shells that aren't named, such as most elements' outer s, or in no orbital, as between the atoms. Most metals' empty p shells aren't projected on, so their neighbours' counts and shares take in part of that weight.", "The empty d shell of Ba is projected on for the shares, and not for the counts.", "The d shells of Ba and La are wide enough to take in part of the neighbours' states, so their weight in the filled states can be too high.", "The f shell of La is empty in the free atom, so its count is mixed in from other states, and its weight in the filled states depends much on the projection.", "These states are calculated without spin–orbit coupling, which would split Ba 5p and Ir 5d.", "The remaining notes are on the crystal's structure and ground state.", "With spin–orbit coupling a gap in r²SCAN is usually too narrow, so it needn't be nearer the real one than the gap without.", "The magnetic orders were compared without spin–orbit coupling, which is strong on Ir, and can change which is lowest.", "r²SCAN can choose the wrong magnetic order, or give one to a crystal that really has none."], "caution": "The crystal's structure or ground state is in some doubt; see the notes after the results.", "values": {"filled_shells": {"Ba 5p": {"electrons_per_atom": 5.9, "centre_eV": -11.19, "lower_mark_eV": -11.5, "upper_mark_eV": -9.9}, "La 5d": {"electrons_per_atom": 1.1, "centre_eV": -3.32, "lower_mark_eV": -6.2, "upper_mark_eV": -1.0}, "La 4f": {"electrons_per_atom": 0.2, "centre_eV": -2.24, "lower_mark_eV": -5.4, "upper_mark_eV": -0.6}, "Ir 5d": {"electrons_per_atom": 6.0, "centre_eV": -4.87, "lower_mark_eV": -6.4, "upper_mark_eV": -0.3}, "O 2p": {"electrons_per_atom": 4.7, "centre_eV": -2.86, "lower_mark_eV": -5.9, "upper_mark_eV": -0.8}}, "shares_within_0.3_eV_of_the_valence_band_top_percent": {"O 2p": 60, "Ir 5d": 32, "La 5d": 3, "La 4f": 1, "Ba 5d": 1, "the rest": 3}, "shares_within_0.3_eV_of_the_conduction_band_bottom_percent": {"Ir 5d": 46, "O 2p": 45, "La 5d": 3, "La 4f": 2, "Ba 5d": 1, "the rest": 3}, "shares_of_the_highest_filled_state_percent": {"O 2p": 64, "Ir 5d": 29, "La 5d": 3, "La 4f": 1, "the rest": 3}, "shares_of_the_lowest_empty_state_percent": {"Ir 5d": 47, "O 2p": 43, "La 5d": 5, "La 4f": 2, "Ba 5d": 1, "the rest": 3}}, "structure": {"cell": {"a": 4.39, "b": 5.42, "c": 7.226, "beta": 107.24}, "sites": [["Ba", "1a", 0, 0, 0], ["La", "2n", 0.3352, 0.5, 0.7004], ["Ir", "1g", 0.5, 0, 0.5], ["O", "2m", 0.3911, 0, 0.742], ["O", "2n", 0.167, 0.5, 0.001], ["O", "4o", 0.2081, 0.2632, 0.3864]], "relaxed_in": "r²SCAN", "starting_structure": "a calculated one from the Alexandria database"}, "ground_state": {"method": "r²SCAN", "program": "our DFT code", "energy_above_hull_meV_per_atom": 44, "magnetic_order": "antiferromagnetic"}, "notes_on_the_results": {"notes": ["The highest energy at which Ba 5p holds most of the states is −10.96 eV, and the next band begins 4.15 eV above that.", "The remaining notes are on the crystal's structure and ground state.", "Without a U, the gap in r²SCAN of a compound with moments on an open d shell can be several times too narrow."]}, "run_times": {"this_property": ["Our DFT code, r²SCAN single point with density of states, 2 runs (24 atoms, 5×5×5 k-mesh, 648-point k-mesh for the density of states, spin-polarised): 73 to 83 s each on 16 vCPUs (AMD EPYC).", "Of these, the runs added for the analysis of the shells (methods run: r²SCAN) used 22 vCPU-minutes.", "Of these, the runs added for the analysis of the band edges (methods run: r²SCAN) used 19 vCPU-minutes.", "A calculation may also rest on runs that weren't added for it."]}}